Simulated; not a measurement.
{"formula": "LaAu2(SO4)4", "space_group": "C2/m", "property": "band gap and magnetic moments under pressure", "method": {"name": "r²SCAN, from cells of slightly less and more volume with the shape and atoms relaxed, at 0 K", "program": "dft", "known_error": "In our tests of r²SCAN on nine mostly stiff crystals without moments, the gap's dE/d ln V was on average 1.0 eV from the measured one and its dE/dP 7 meV per GPa, though a soft crystal's error per GPa can be many times that, and those tests say nothing of a magnet's slopes."}, "notes": ["The slopes leave out spin–orbit coupling, which can change them.", "The remaining notes are on the crystal's structure and ground state.", "r²SCAN can choose the wrong magnetic order, or give one to a crystal that really has none."], "caution": "Some of these results are doubtful; see the notes after them.", "values": {"gap_slope_with_pressure_meV_per_GPa": -5.5, "gap_slope_with_log_volume_eV": 0.15, "least_direct_gap_slope_with_log_volume_eV": 0.08, "log_moment_slope_with_log_volume": 0.04, "hydrostatic_bulk_modulus_GPa": 27.5}, "structure": {"cell": {"a": 9.143, "b": 9.056, "c": 8.73, "beta": 108.98}, "sites": [["La", "2a", 0, 0, 0], ["Au", "2c", 0, 0, 0.5], ["Au", "2d", 0, 0.5, 0.5], ["S", "8j", 0.1683, 0.2519, 0.736], ["O", "8j", 0.0246, 0.3502, 0.675], ["O", "8j", 0.1397, 0.1632, 0.8626], ["O", "8j", 0.1795, 0.1589, 0.6001], ["O", "8j", 0.1934, 0.1572, 0.207]], "relaxed_in": "r²SCAN", "starting_structure": "a guess, made by putting other elements into another crystal's structure, and relaxing or resizing it with learned potentials"}, "ground_state": {"method": "r²SCAN", "program": "dft", "energy_above_hull_meV_per_atom": 3, "band_gap_eV": 0.85, "band_gap_with_spin_orbit_eV": 0.81, "magnetic_order": "ferromagnetic", "kind_of_order_is_decided_in_this_method": false}, "notes_on_the_results": {"notes": ["With 2% less and more volume (steps of 0.02 in ln V), and the shape and atoms relaxed, in the same magnetic order, the pressure changes by +0.61 and −0.49 GPa, which is a bulk modulus of 27.5 GPa. Each 1% of volume changes a by 0.49%, b by 0.07% and c by 0.66%, and the angles too.", "The r²SCAN gap changes by −5 meV when squeezed and by +1 meV when stretched, so dE/d ln V is 0.15 eV and dE/dP is −5.5 meV per GPa. The two sides differ, so that slope is rough.", "The least direct gap changes by −2 meV when squeezed and by +1 meV when stretched, so its dE/d ln V is 0.08 eV and its dE/dP is −2.8 meV per GPa.", "The integral of the spin density's size, which is 0.05 μB per atom, changes by −0.09% when squeezed and by +0.08% when stretched, so d ln m/d ln V is 0.04. The net moment doesn't change.", "A slope of under 1 eV in the volume is within the method's error, so even its sign is unsure.", "The remaining notes are on the crystal's structure and ground state.", "The magnetic order is undecided, since the lowest states are too close to rank with confidence.", "The gap depends on the order: in r²SCAN and on the same k-points, another state, with opposed spins and no net moment, has a gap that is 0.05 eV wider.", "Without a U, the gap in r²SCAN of a compound with moments on an open d shell can be several times too narrow."]}, "run_times": {"this_property": ["r²SCAN relaxation in a fixed cell, 9 runs (23 atoms, 147 k-points, spin-polarised): from 36 s (2 steps) to 85 s (8 steps) on 16 vCPUs (AMD EPYC), summing to 9.3 min.", "r²SCAN single point with band energies, 3 runs (23 atoms, 147 k-points, bands at 44 k-points, spin-polarised): 26 to 36 s each on 16 vCPUs (AMD EPYC), summing to 92 s.", "Together these used 2.9 vCPU-hours."]}}